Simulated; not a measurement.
{"formula": "KSr2MnBr8", "space_group": "P2/m", "property": "magnetic ground state among collinear orders", "method": {"name": "r²SCAN+U+rVV10 (U = 1.7 eV on Mn)", "program": "dft", "known_error": "On oxides and halides with a U in our tests, it told rightly whether a magnet has a net moment or is an antiferromagnet in 158 of 184, missed measured ordered moments by 0.3 μB on average, and gave an order to 10 of 11 that really have none. Its competing phases and elements may have used any of our builds. Put on one zero, their energies agreed within 0.13 meV per atom in nine of ten, but about one magnetic run in fifty ended in another state."}, "notes": ["The moments are spins alone, and a site's is that within a sphere whose radius is about 0.4 of its atom's shortest bond.", "A label such as Br2 counts that element's sites, in the structure's order.", "In our tests on five chlorides and bromides, the gap in r²SCAN with a U was up to 1.5 eV too narrow."], "caution": "Some of these results are doubtful; see the notes after them.", "values": {"magnetic_order": "antiferromagnetic", "kind_of_order_is_decided_in_this_method": false, "net_moment_μB_per_formula_unit": 0.0, "site_moments_μB": {"Mn": [4.02, -4.02], "Br2": [0.03, -0.03], "Br3": [0.06, -0.06]}, "list_of_orders": [{"order": "the ground state's order (spins opposed in none of the Mn–Mn pairs at 6.47 Å, all at 7.12 Å and all at 8.97 Å)", "energy_meV_per_magnetic_atom": -0.5}, {"order": "spins opposed in none of the Mn–Mn pairs at 6.47 Å, all at 7.12 Å and none at 8.97 Å", "energy_meV_per_magnetic_atom": -0.5}, {"order": "parallel spins", "energy_meV_per_magnetic_atom": 0}, {"order": "spins opposed in none of the Mn–Mn pairs at 6.47 Å, none at 7.12 Å and all at 8.97 Å", "energy_meV_per_magnetic_atom": 0.0}, {"order": "spins opposed in all of the Mn–Mn pairs at 6.47 Å, all at 7.12 Å and none at 8.97 Å", "energy_meV_per_magnetic_atom": 0.2}]}, "structure": {"cell": {"a": 6.469, "b": 8.967, "c": 7.123, "beta": 92.27}, "sites": [["K", "1a", 0, 0, 0], ["Sr", "2l", 0.5, 0.2616, 0.5], ["Mn", "1b", 0, 0.5, 0], ["Br", "2m", 0.273, 0, 0.6537], ["Br", "2n", 0.2313, 0.5, 0.6681], ["Br", "4o", 0.2356, 0.3027, 0.1297]], "relaxed_in": "r²SCAN+U+rVV10 (U = 1.7 eV on Mn)", "starting_structure": "a calculated one from the Alexandria database"}, "ground_state": {"method": "r²SCAN+U+rVV10", "program": "dft", "energy_above_hull_meV_per_atom": 120}, "notes_on_the_results": {"notes": ["By their coarse meshes of k-points, the list's energies can be several meV off.", "The lowest orders that were compared lie within 1 meV per magnetic atom of each other, so in this method the crystal would order only below about 10 K, if at all, unless other pairs of spins couple more strongly.", "The magnetic order is undecided, since the lowest states are too close to rank with confidence. One of them has a net moment of 4.0 μB per formula unit, and the values are for another. Spins are parallel out to 6.47 Å, and opposed in all of the Mn–Mn pairs at 7.12 Å and in all at 8.97 Å. The spins form alternating (011) layers, 5.6 Å apart. With its spins parallel, the net moment is 4.00 μB per formula unit, which counts the spin outside the spheres too.", "This is the lowest state found from eight collinear starts. The list's distances and energies, per Mn, are from rougher runs with fewer k-points, on the structure relaxed from parallel spins. With the full k-points, and relaxed only where that promised a gain, this state lies 0.5 meV per Mn below parallel spins. Relaxing this order promised next to no gain, so its structure is the one to which the parallel start relaxed. The gap depends on the order: in r²SCAN+U+rVV10 and on the same k-points, another state, with a net moment of 4.0 μB per formula unit, has a gap that is 0.06 eV narrower. The list leaves out further states, from +0.2 up.", "The electrons with a U may settle in several states, and this is the lowest that a search found in this cell."]}}